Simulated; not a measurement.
{"molecule": "MoCl2(PMe3)", "what": "The cross section and rate for the ionisation of dichloro(trimethylphosphine)molybdenum by electrons, with its polarisability, in the gas", "formula": "C3H9Cl2MoP", "ligands": {"PMe3": "trimethylphosphine"}, "about": "Each species is calculated as one molecule in vacuum, in its lowest form found. Molecules are chosen to fill series, and some have never been made.", "series": ["The ions of MCl2(PMe3), in the gas", "The ions of MoCl2L (L neutral), in the gas", "The ions of MoClₙ(PMe3), in the gas", "The ions of MoCl2(PMe3)ₙ, in the gas"], "method": {"structure": "The lowest form found of the neutral, a quintet, from starts that the learned potential OrbMol-v2 proposed. It was relaxed in ωB97X-D3(BJ), in PySCF.", "cross_section": "The binary-encounter-Bethe (BEB) model of Kim and Rudd (Phys. Rev. A 50, 3954), a formula with no fitted constant, on the binding and kinetic energies of Hartree–Fock orbitals from PySCF 2.15.1. Those are in def2-TZVP. The level with the largest share (88%) of the orbital that ωB97X-D3(BJ)'s ion lacks is moved to ωB97M-V's vertical ionisation energy, as is any that lies above that, and the others keep Hartree–Fock's energies, which are often too deep. The rates depend strongly on those levels, so they're rougher than the peak. It's the total over all the ions that a collision gives, but leaves out excitation followed by autoionisation. Orbitals of like energies are listed together. Atoms beyond Ne have that basis uncontracted, and SBKJC core potentials, after Huo and Kim (Chem. Phys. Lett. 319, 576). Ionisation from those cores is left out.", "on_G₀W₀'s_levels": "The same sum, on ωB97X-D3(BJ)'s orbitals in that basis, with their binding energies from PySCF's G₀W₀ (density-fitted, by analytic continuation), and with no level moved. Each estimates a band of the photoelectron spectrum, without spin–orbit coupling, though beyond about 20 eV a real band often breaks up into satellites. Levels that DFT puts deeper than 40 eV only keep DFT's energies, and are marked so. A level's make-up is Löwdin's, in the free atoms' orbitals. Each spin has levels of its own, which only roughly stand for the ion's multiplets.", "dipole_and_polarisability": "ωB97M-V without its VV10 term, in PySCF, with all electrons in x2c-TZVPPall and diffuse functions. The polarisability is the electronic part alone, from the dipole in small static fields."}, "checks_against_measurements": ["On 1 measured peak cross section of a transition metal's compound, BEB on Hartree–Fock's levels is off by 0.30 Å² (2.0%), but that is too few to judge. BEB on G₀W₀'s levels is off by 9.7%.", "The rates, and the cross sections away from the peak, aren't checked.", "On 23 measured first photoelectron bands of transition metals' compounds (mostly closed shells), G₀W₀ is off by a mean of 0.25 eV (2.6%) and at most 0.7 eV, which passes the limit of 5% that was set beforehand. Their deeper levels aren't checked.", "On 16 measured polarisabilities (of hydrides, halides, three metallocenes and OsO4), ωB97M-V is off by a mean of 0.31 Å³ (3.6%), which passes the limit of 6% that was set beforehand, as do its trends. It had no case like this one, so this counts as unchecked."], "vertical_ionisation_energy_eV": {"ωB97M-V": 7.39, "PBE0-D3(BJ)": 7.29, "r²SCAN-D4": 7.13, "B2GP-PLYP-D3(BJ)": 7.26, "CCSD(T)": 7.35}, "Hartree–Fock_orbitals_[binding_eV,kinetic_eV,electrons]": [[9.2, 44.5, 1, "moved to the ionisation energy"], [9.4, 42.8, 1], [10.0, 40.6, 1], [11.0, 48.8, 1], [11.1, 22.5, 2], [11.4, 23.5, 5], [11.6, 24.9, 2], [12.2, 30.1, 1], [13.0, 23.7, 1], [13.0, 33.7, 2], [13.5, 26.9, 1], [13.8, 29.4, 4], [15.5, 27.7, 2], [16.1, 26.3, 4], [16.9, 24.1, 4], [17.4, 22.6, 2], [20.7, 22.8, 2], [26.5, 33.6, 4], [27.5, 15.2, 4], [29.1, 24.4, 2], [45.7, 51.3, 1], [46.8, 50.1, 2], [53.3, 49.4, 3], [78.5, 33.1, 1], [83.7, 32.3, 1], [306.3, 435.9, 6]], "BEB_cross_section_Å²": {"8 eV": 0.0653, "10 eV": 0.329, "12 eV": 1.14, "15 eV": 3.93, "20 eV": 9.23, "30 eV": 16.5, "50 eV": 22.3, "70 eV": 23.3, "100 eV": 22.4, "200 eV": 17.5, "500 eV": 10.1, "1000 eV": 6.1}, "its_peak": {"eV": 70, "Å²": 23.3}, "BEB_rate_coefficient_for_Maxwellian_electrons_m³_per_s": {"kT = 2 eV": {"value": 7.5e-16, "with_the_methods'_highest_and_lowest_ionisation_energies": [7.5e-16, 8.1e-16]}, "kT = 3 eV": {"value": 5.5e-15, "with_the_methods'_highest_and_lowest_ionisation_energies": [5.5e-15, 5.7e-15]}, "kT = 5 eV": {"value": 3.4e-14, "with_the_methods'_highest_and_lowest_ionisation_energies": [3.4e-14, 3.4e-14]}, "kT = 10 eV": {"value": 1.7e-13, "with_the_methods'_highest_and_lowest_ionisation_energies": [1.7e-13, 1.7e-13]}}, "on_G₀W₀'s_levels": {"G₀W₀_levels_[binding_eV,kinetic_eV,electrons,make-up]": [[7.4, 49.3, 1, "63% Mo 4d, 36% Cl 3p"], [7.6, 46.8, 1, "58% Mo 4d, 38% Cl 3p"], [8.3, 43.1, 1, "76% Mo 4d"], [8.7, 50.2, 1, "93% Mo 4d"], [10.4, 22.4, 2, "93% Cl 3p"], [10.7, 23.4, 5, "94% Cl 3p"], [10.8, 24.8, 1, "83% Cl 3p"], [10.8, 26.4, 1, "37% P 3p, 20% Cl 3p"], [11.2, 29.5, 1, "36% P 3p, 24% Mo 4d"], [11.4, 28.5, 2, "60% Cl 3p, 34% Mo 4d"], [12.0, 24.5, 1, "79% Cl 3p"], [12.4, 26.2, 1, "73% Cl 3p"], [12.9, 29.7, 4, "59% C 2p"], [14.6, 28.3, 2, "59% C 2p, 38% H 1s"], [15.1, 26.7, 4, "60% C 2p, 35% H 1s"], [15.8, 24.3, 4, "58% C 2p, 29% H 1s"], [16.2, 22.7, 2, "55% C 2p, 29% H 1s"], [18.8, 23.8, 2, "36% C 2p, 26% P 3s"], [23.0, 15.6, 3, "93% Cl 3s"], [23.3, 15.0, 1, "86% Cl 3s"], [23.4, 34.3, 4, "52% C 2s, 34% H 1s"], [25.3, 24.0, 2, "40% C 2s, 25% P 3s"], [43.1, 50.3, 3, "99% Mo 4p", "DFT's"], [46.1, 49.8, 3, "99% Mo 4p", "DFT's"], [70.5, 33.2, 1, "98% Mo 4s", "DFT's"], [73.0, 33.0, 1, "98% Mo 4s", "DFT's"], [280.3, 435.5, 6, "99% C 1s", "DFT's"]], "BEB_cross_section_Å²": {"8 eV": 0.0879, "10 eV": 0.724, "12 eV": 2.33, "15 eV": 5.99, "20 eV": 12.3, "30 eV": 20.5, "50 eV": 26.4, "70 eV": 27.2, "100 eV": 25.9, "200 eV": 19.9, "500 eV": 11.4, "1000 eV": 6.82}, "its_peak": {"eV": 66, "Å²": 27.2}, "BEB_rate_coefficient_for_Maxwellian_electrons_m³_per_s": {"kT = 2 eV": 1.3e-15, "kT = 3 eV": 8.5e-15, "kT = 5 eV": 4.7e-14, "kT = 10 eV": 2.2e-13}, "agreement": "Its first level, at 7.43 eV, is within 1% of ωB97M-V's vertical ionisation energy without its spin–orbit shift. Its peak is 17% above that on Hartree–Fock's levels, and its rate at kT = 3 eV is 54% above theirs."}, "in_ωB97M-V": {"dipole_moment_D": 5.57, "mean_polarisability_Å³": 19.8}, "atoms_in_ωB97X-D3(BJ)_Å": "Mo 0.000 0.000 0.000; Cl -1.353 -0.698 -1.812; Cl 1.401 0.186 1.882; C 0.048 2.771 -2.195; P -0.438 2.320 -0.508; C 0.390 3.519 0.568; C -2.201 2.731 -0.421; H -0.471 2.103 -2.896; H 1.132 2.629 -2.314; H -0.208 3.819 -2.413; H 0.084 3.336 1.608; H 1.476 3.361 0.509; H 0.144 4.552 0.280; H -2.748 2.062 -1.100; H -2.566 2.564 0.603; H -2.377 3.780 -0.704", "run_times": ["ωB97X-D3(BJ) relaxations of a neutral species, with its vibrations, and its single points in four functionals and with spin–orbit coupling, and its ions at that structure, its Hartree–Fock orbitals and its dipole in small fields, in PySCF (16 atoms): 3,001 s on 8 vCPUs (AMD EPYC).", "ωB97X-D3(BJ) single points of a neutral and its cation, with the neutral's Hartree–Fock orbitals and G0W0 levels, in PySCF (16 atoms): 365 s on 8 vCPUs (AMD EPYC)."]}